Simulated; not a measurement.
{"formula": "Na2MnI2Cl2", "space_group": "C2/m", "property": "electric field gradients and quadrupole couplings", "method": {"name": "r²SCAN+U+rVV10 (U = 1.7 eV on Mn)", "program": "dft", "known_error": "In our tests on 74 crystals, none a known magnet or with a U, 83 quadrupole couplings lay typically 10% from the measured ones, but small ones can be far off, and in four salts with nearly degenerate d orbitals Fe's Mössbauer splittings were mostly 1.6 to 3 times too large."}, "notes": ["The gradients are for atoms at rest. Vzz is the tensor's principal value of largest size. A coupling is the size of eQVzz/h, for the isotope's tabulated quadrupole moment Q (Stone, IAEA, INDC(NDS)-0833, 2021).", "Spin–orbit coupling is left out, which can move the gradients at and beside I. In our tests it moved some heavy elements' by next to nothing, and Bi's in Bi₂Se₃ by over half.", "The gradients are those of the magnetic state, whose order, uneven filling of the orbitals or slight distortion can give a site a gradient or an asymmetry that the structure's symmetry forbids. Where it makes a site's atoms differ, the largest is given. An NQR line leaves out the hyperfine field of that order, which would split it.", "The remaining notes are on the crystal's structure and ground state.", "In our tests on five chlorides and bromides, the gap in r²SCAN with a U was up to 1.5 eV too narrow.", "With spin–orbit coupling a gap in r²SCAN+U+rVV10 is usually too narrow, so it needn't be nearer the real one than the gap without.", "r²SCAN+U+rVV10 can choose the wrong magnetic order, or give one to a crystal that really has none."], "caution": "Some of these results are doubtful; see the notes after them.", "values": {"sites": {"Na": {"Vzz_1e21_V_per_m2": 0.179, "asymmetry": 0.9, "isotope": "23Na", "quadrupole_coupling_size_MHz": 0.45, "highest_NQR_line_MHz": 0.253}, "Mn": {"Vzz_1e21_V_per_m2": -5.43, "asymmetry": 0.0, "isotope": "55Mn", "quadrupole_coupling_size_MHz": 43.3, "highest_NQR_line_MHz": 13.0}, "I": {"Vzz_1e21_V_per_m2": -19.1, "asymmetry": 0.03, "isotope": "127I", "quadrupole_coupling_size_MHz": 318, "highest_NQR_line_MHz": 95.4}, "Cl": {"Vzz_1e21_V_per_m2": 6.9, "asymmetry": 0.07, "Vzz_axis": "towards a neighbouring Mn", "isotope": "35Cl", "quadrupole_coupling_size_MHz": 13.6, "highest_NQR_line_MHz": 6.82}}}, "structure": {"cell": {"a": 14.189, "b": 4.255, "c": 7.168, "beta": 112.06}, "sites": [["Na", "4i", 0.236, 0, 0.7238], ["Mn", "2a", 0, 0, 0], ["I", "4i", 0.4078, 0, 0.1709], ["Cl", "4i", 0.1505, 0, 0.313]], "relaxed_in": "r²SCAN+U+rVV10 (U = 1.7 eV on Mn)", "starting_structure": "a calculated one from the Alexandria database"}, "ground_state": {"method": "r²SCAN+U+rVV10", "program": "dft", "energy_above_hull_meV_per_atom": 42, "magnetic_order": "antiferromagnetic"}, "notes_on_the_results": {"notes": ["By Löwdin's projections, Cl's p orbital along the axis of Vzz holds 1.84 electrons, and the two across it 1.94 each on average. These counts move charge from anions to cations, so they compare only between sites with like neighbours, and to about 0.03 electron. In our tests an imbalance of under 0.2 electron followed the gradient poorly.", "Where the asymmetry is near 1, Vzz's sign and axis say little."]}, "run_times": {"this_property": ["r²SCAN+U+rVV10 single point with electric field gradients (14 atoms, 120 k-points, spin-polarised): 37 s on 16 vCPUs (Intel Xeon).", "r²SCAN+U+rVV10 single point (14 atoms, 120 k-points, spin-polarised): 36 s on 16 vCPUs (AMD EPYC).", "Together these used 19 vCPU-minutes."]}}